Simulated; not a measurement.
{"formula": "C12H21NO3S", "space_group": "P2_1", "property": "effective masses", "method": {"name": "r²SCAN+rVV10 without spin–orbit coupling or phonons, as the bare bands' conductivity masses, averaged over each edge's carriers at 300 K", "program": "The DFT code and BoltzTraP2 26.3.1"}, "notes": ["A carrier's mass is the harmonic mean over directions.", "The distance to the next band is the least at one k-point, among the states within 0.1 eV of the edge.", "A density-of-states mass gives the effective density of states at 300 K, and can lie under the conductivity mass where a band isn't parabolic.", "The remaining notes are on the crystal's structure and ground state.", "In a crystal of molecules, the gap in r²SCAN+rVV10 was typically 35 to 45% narrower than by G₀W₀ in our tests."], "values": {"electron_mass_mₑ": 8.4, "electron_masses_by_direction_mₑ": {"at 11° from [101]": 6.2, "along b": 6.9, "at 27° from [10−1]": 19}, "electron_density_of_states_mass_mₑ": 7.2, "effective_density_of_conduction_states_at_300_K_per_cm3": 4.9e+20, "conduction_bottom_at": "Γ", "distance_to_the_next_conduction_band_eV": 0.0, "hole_mass_mₑ": 5.5, "hole_masses_by_direction_mₑ": {"at 26° from a": 3.2, "at 3° from [101]": 6.4, "along b": 14}, "hole_density_of_states_mass_mₑ": 4.6, "effective_density_of_valence_states_at_300_K_per_cm3": 2.5e+20, "valence_top_at": "Γ", "distance_to_the_next_valence_band_eV": 0.0}, "structure": {"cell": {"a": 6.237, "b": 8.103, "c": 12.941, "beta": 93.44}, "sites": [["C", "2a", 0.015, -0.0032, 0.2519], ["C", "2a", 0.056, 0.9347, 0.1409], ["C", "2a", 0.0419, 0.3767, 0.4792], ["C", "2a", 0.0767, 0.0622, 0.0533], ["C", "2a", 0.1525, 0.3325, 0.8553], ["C", "2a", 0.1151, 0.5352, 0.3172], ["C", "2a", 0.2195, 0.4406, 0.7643], ["C", "2a", 0.2042, 0.4156, 0.3994], ["C", "2a", 0.2734, 0.8594, 0.1162], ["C", "2a", 0.3053, 1, 0.0352], ["C", "2a", 0.3395, 0.934, 0.9296], ["C", "2a", 0.4126, 0.4813, 0.452], ["H", "2a", -0.0318, 0.252, 0.2357], ["H", "2a", -0.044, 0.4991, 0.2856], ["H", "2a", 0.035, 0.5372, 0.0131], ["H", "2a", 0.0084, 0.4891, 0.5221], ["H", "2a", 0.0662, 0.192, 0.0745], ["H", "2a", 0.1082, 0.8302, 0.5575], ["H", "2a", 0.1061, 0.92, 0.3087], ["H", "2a", 0.1061, 0.2851, 0.5349], ["H", "2a", 0.1189, 0.2051, 0.8323], ["H", "2a", 0.1018, 0.6569, 0.3527], ["H", "2a", 0.2578, 0.3334, 0.9256], ["H", "2a", 0.2216, 0.5471, 0.2536], ["H", "2a", 0.2606, 0.7365, 0.0817], ["H", "2a", 0.2916, 0.3813, 0.6988], ["H", "2a", 0.3207, 0.5444, 0.79], ["H", "2a", 0.3948, 0.8564, 0.1804], ["H", "2a", 0.4343, 0.0849, 0.0597], ["H", "2a", 0.3769, 0.5933, 0.4946], ["H", "2a", 0.4454, 0.3688, 0.1608], ["H", "2a", 0.485, 0.3932, 0.5078], ["H", "2a", 0.47, 1.0106, 0.6046], ["O", "2a", 0.1935, 0.8846, 0.8703], ["O", "2a", 0.4451, 0.2644, 0.2643], ["O", "2a", 0.4556, 0.4268, 0.0923], ["N", "2a", 0.0466, 0.1675, 0.283], ["S", "2a", 0.2802, 0.2178, 0.3396]], "relaxed_in": "r²SCAN+rVV10", "starting_structure": "a measured one from the Crystallography Open Database"}, "ground_state": {"method": "r²SCAN+rVV10", "program": "dft", "energy_above_hull_meV_per_atom": 168, "magnetic_order": "none"}, "notes_on_the_results": {"notes": ["The remaining notes are on the crystal's structure and ground state.", "Its volume ends 7% smaller than in the measured structure from which it began. The calculation leaves out thermal and zero-point expansion."], "on_the_method": {"known_error": "We have no test on crystals of molecules or on bands as narrow as its electrons' and holes', whose masses depend strongly on the functional, and whose real carriers often hop as small polarons."}}, "run_times": {"this_property": ["r²SCAN+rVV10 single point with band energies, 5 runs (76 atoms, 18 k-points): from 33 s (bands at 33 k-points) to 3.2 min (bands at 320 k-points) on 16 vCPUs (Intel Xeon), summing to 9.6 min.", "BoltzTraP2, band interpolation and Boltzmann transport (76 atoms, 9 bands, 260 irreducible k-points): 4 s on 4 vCPUs (AMD EPYC).", "Together these used 2.6 vCPU-hours."]}}